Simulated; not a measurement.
{"formula": "WSi2", "space_group": "I4/mmm", "property": "the elastic constants, and the bulk, shear and Young's moduli, in HSE06+D3", "method": {"name": "small strains in HSE06, starting from the crystal as relaxed in HSE06+D3", "program": "dft", "run_in": "HSE06+D3", "as_run": ["The DFT code strained the relaxed crystal in HSE06+D3. Its stresses are corrected for a coarse k-mesh by runs of r²SCAN+rVV10. r²SCAN has next to no gap there, so that correction is rough."], "in_general": "The crystal is relaxed in HSE06, with D3 dispersion if its ground state is in HSE06+D3 or has layers, chains or molecules, and strained slightly along each independent direction, in its magnetic order. Each cell's atoms are relaxed on a coarse k-mesh, and r²SCAN's change of stress on a fine one corrects for that, except in magnetic, correlated or nearly gapless insulators. The moduli are Hill's means at 0 K. The DFT code relaxes the crystal and each strained cell's atoms, and gives the stresses. Our own scripts combine them and fit the constants."}, "caution": "Some of these results are doubtful; see the notes after them.", "values": {"bulk_modulus_in_HSE06+D3_in_GPa": 265, "shear_modulus_in_HSE06+D3_in_GPa": 237, "Young's_modulus_in_HSE06+D3_in_GPa": 548}, "structure": {"cell": {"a": 3.161, "c": 7.717}, "sites": [["W", "2a", 0, 0, 0], ["Si", "4e", 0, 0, 0.3346]], "relaxed_in": "HSE06+D3", "starting_structure": "a measured one from the Crystallography Open Database"}, "notes_on_the_results": {"notes": ["The DFT code strained the relaxed crystal in HSE06+D3. Its stresses are corrected for a coarse k-mesh by runs of r²SCAN+rVV10. r²SCAN has next to no gap there, so that correction is rough.", "Elastic constants in GPa (atoms relaxed under strains of about 2%, x along a and y in the plane of a and b): C₁₁ = 509, C₁₂ = 140, C₁₃ = 108, C₃₃ = 658, C₄₄ = 252, C₆₆ = 253.", "A polycrystal, by Hill's mean: bulk modulus 265 GPa, shear modulus 237 GPa, Young's modulus 548 GPa, Poisson's ratio 0.16.", "With 864 k-points on the coarse mesh in place of 576, the bulk and shear moduli are 265 and 237 GPa, and single strains' stiffnesses move by up to 1%.", "Held at the hybrid's lattice and not its own, and with its atoms relaxed, r²SCAN+rVV10 gives a bulk modulus of 280 GPa and a shear modulus of 232 GPa."], "on_the_method": {"caveats": ["With 864 k-points on the coarse mesh in place of 576, the bulk and shear moduli are 265 and 237 GPa, and single strains' stiffnesses move by up to 1%."]}}, "run_times": {"this_calculation": ["r²SCAN+rVV10 relaxation in a fixed cell for the elastic constants, 5 runs (3 atoms, 23×23×23 k-mesh, 3 steps): 10 to 27 s each on 16 vCPUs (AMD EPYC), summing to 96 s.", "HSE06+D3 relaxation in a fixed cell for the elastic constants, 4 runs (3 atoms, 576 k-points): from 24 s (2 steps) to 1.7 min (4 steps) on 16 vCPUs, summing to 3.6 min.", "r²SCAN+rVV10 single point for the elastic constants, 8 runs (3 atoms): from 2 s (576 k-points) to 5 s (864 k-points) on 4 vCPUs (AMD EPYC), summing to 28 s.", "r²SCAN+rVV10 single point for the elastic constants, 4 runs (3 atoms, 23×23×23 k-mesh): 6 to 18 s each on 16 vCPUs, summing to 40 s.", "HSE06+D3 single point for the elastic constants, 4 runs (3 atoms, 864 k-points): 28 to 75 s each on 16 vCPUs, summing to 3.3 min.", "Together these used 2.5 vCPU-hours."]}}